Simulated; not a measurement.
{"formula": "Zr3AuN", "space_group": "Cmcm", "property": "optical response and colour of a metal", "method": {"name": "r²SCAN", "program": "dft", "known_error": "In our tests on 21 metals, its reflectance near 633 nm missed the measured one by 4 percentage points in the median, but by 19 to 28 in copper, TiN and AuAl₂, and in an earlier test by 38 in VN."}, "notes": ["The spectrum is that of independent particles, without local fields or spin–orbit coupling. The free electrons' damping isn't calculated, but taken as 0.1 eV. The transitions between bands are smeared by 0.1 eV, and their lifetimes, which would smooth peaks and dips, are left out.", "A reflectance is a flat surface's at normal incidence, and the colour is that of its mirror reflection in daylight. They and ε are means over polarisations. The film is free-standing and has that mean ε, and the sunlight is AM1.5G. The sphere is far smaller than the wavelength, and a value for a range is a mean over photon energy.", "r²SCAN puts the filled d bands of Au too high, so any transitions from them begin too low, in a true metal by some tenths of an eV.", "The lowest plasmon is taken as the first energy at which ε₁ rises through zero with an ε₂ under 2, or under 5 if that zero is sharp. The strongest peak of energy loss can lie far higher. Over 8 eV ε₁ often grazes zero, so the plasmon can be many eV wide, and another zero could have counted. Its energy hasn't been tested against measurement."], "structure": {"cell": {"a": 3.371, "b": 11.534, "c": 9.031}, "sites": [["Zr", "4c", 0, 0.048, 0.25], ["Zr", "8f", 0, 0.3746, 0.0483], ["Au", "4c", 0, 0.751, 0.25], ["N", "4a", 0, 0, 0]], "relaxed_in": "r²SCAN", "starting_structure": "a calculated one from the Open Quantum Materials Database"}, "values": {"unscreened_plasma_energy_of_free_electrons_eV": 3.2, "least_unscreened_plasma_energy_over_polarisations_eV": 2.56, "polarisation_of_plasmon_and_onset": "along a", "lowest_plasmon_eV": 14.91, "interband_onset_eV": null, "reflectance_percent": {"450 nm": 46, "550 nm": 57, "633 nm": 55, "650 nm": 55}, "permittivity_at_633_nm": {"ε1": 0.84, "ε2": 22}, "interband_ε2": {"0.5 eV": 36, "0.75 eV": 34, "1 eV": 28, "1.25 eV": 27, "1.5 eV": 24, "2 eV": 22, "3 eV": 10, "5 eV": 9.2}, "colour_CIELAB": {"L*": 79, "a*": -4, "b*": 8, "C*": 9}, "sunlight_absorbed_by_an_opaque_piece_percent": 46, "daylight_through_a_10_nm_film_percent": 23, "width_of_hyperbolic_range_eV": 0.0, "absorption_of_a_small_sphere_in_water_um2_per_um3": {"400 to 700 nm": 18, "700 to 1350 nm": 5.0}, "mean_interband_ε2_from_800_to_2500_nm": 30}, "ground_state": {"method": "r²SCAN", "program": "dft", "energy_above_hull_meV_per_atom": 0, "magnetic_order": "none"}, "notes_on_the_results": {"notes": ["The free electrons' plasma energy is 3.20 eV (3.8 along a, 2.6 along b and 3.1 along c). The plasmon is given for light polarised along a, where the crystal conducts best. That polarisation's ε₁ first rises through zero at 1.00 eV, but with an ε₂ of 27 that is too damped to count as a plasmon. The lowest zero that is sharp, or has little loss, is the plasmon at 14.91 eV.", "Up to 8 eV, the mean ε₂ of the transitions between bands has a local peak of 9.4 at 4.9 eV. For light polarised along a, the ε₂ of the transitions between bands is already over 1 at 0.3 eV, the lowest energy that is looked at, so no onset is given. A clear window, in which it stays under 1 just above the plasmon, is looked for only where the plasmon lies under 5 eV.", "At 633 nm, by axis, ε is −2.2 + 22i along a, 3.9 + 22i along b and 0.84 + 22i along c. Depending on the polarisation, it reflects 57% along a, 53% along b and 54% along c, a contrast of 4 points.", "The absorption of a small sphere of it in water has no strong, clear peak between 0.5 and 5 eV, but rises to 45 μm² per μm³ by 5 eV. The sphere's plasmon needs ε₁ near −3.5 and a small ε₂.", "From 5.41 eV to 7.36 eV, ε₁ is negative for one polarisation and positive for another, and that is the widest of several such stretches. But to count as hyperbolic it has to be larger in size than ε₂ in both, and no such range is 0.05 eV wide. Within that stretch it comes nearest at 6.84 eV, where ε is 1.2 + 7.0i along a, −1.6 + 7.0i along b and 0.22 + 7.1i along c."]}, "run_times": {"this_property": ["r²SCAN single point with independent-particle optics (10 atoms, 432 k-points, 216-point k-mesh for the optics, 144 bands, k·p interpolation between the k-points): 88 s on 4 vCPUs (AMD EPYC)."]}}